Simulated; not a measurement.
{"formula": "NbFe2Ru", "space_group": "F-43m", "property": "Bader charges", "method": {"name": "r²SCAN, with Bader's analysis of the density", "program": "our DFT code", "known_error": "In our tests on over 100 crystals, our DFT code's and VASP's mean charges of an element differed by 0.01 e in the median, and by about 0.3 e at most, in perchlorates, where our DFT code's match a calculation with all the electrons."}, "notes": ["Sites are numbered by element in the order of the structure's list, and are given only where an element's atoms differ by 0.05 e or more.", "A Bader charge is not an oxidation state: in a salt it's usually smaller, and in an alloy it also counts how the atoms share the space.", "Our own script averages the atoms' charges, and gives any maximum of the density on a bond between two like atoms of a non-metal or metalloid to those atoms.", "Electrons between the atoms, as in an electride, count as an atom's unless the density has a maximum there.", "The remaining notes are on the crystal's structure and ground state.", "r²SCAN puts the magnetic metals Cr, Fe and Co too low in energy beside many of their compounds, so one that has been made can seem unstable, most of all where that element is among its competing phases.", "r²SCAN can give a metal moments that are too large, or that the real one lacks, and can choose the wrong order."], "values": {"mean_charges_e": {"Nb": 1.11, "Fe": -0.02, "Ru": -1.08}, "charges_of_unlike_sites_e": {"Fe1": 0.23, "Fe2": -0.26}, "mean_basin_volumes_Å3": {"Nb": 13.0, "Fe": 12.3, "Ru": 17.8}}, "structure": {"cell": {"a": 6.048}, "sites": [["Nb", "4a", 0, 0, 0], ["Fe", "4b", 0.5, 0.5, 0.5], ["Fe", "4c", 0.25, 0.25, 0.25], ["Ru", "4d", 0.75, 0.75, 0.75]], "relaxed_in": "r²SCAN", "starting_structure": "a calculated one from the Open Quantum Materials Database"}, "ground_state": {"method": "r²SCAN", "program": "our DFT code", "energy_above_hull_meV_per_atom": 69, "magnetic_order": "ferromagnetic"}, "run_times": {"this_property": ["Our DFT code, r²SCAN single point with Bader charges (4 atoms, 16×16×16 k-mesh, spin-polarised): 60 s on 4 vCPUs (AMD EPYC)."]}}